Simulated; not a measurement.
{"formula": "AgAuV2S4", "space_group": "P-3m1", "property": "band gap and magnetic moments under pressure", "method": {"name": "r²SCAN, from cells of slightly less and more volume with the shape and atoms relaxed, at 0 K", "program": "dft", "known_error": "In our tests of r²SCAN on nine mostly stiff crystals without moments, the gap's dE/d ln V was on average 1.0 eV from the measured one and its dE/dP 7 meV per GPa, though a soft crystal's error per GPa can be many times that, and those tests say nothing of a magnet's slopes."}, "notes": ["The slopes leave out spin–orbit coupling, which can change them.", "The remaining notes are on the crystal's structure and ground state.", "r²SCAN can choose the wrong magnetic order, or give one to a crystal that really has none."], "caution": "The crystal's structure or ground state is in some doubt; see the notes after the results.", "values": {"gap_slope_with_pressure_meV_per_GPa": -19.8, "gap_slope_with_log_volume_eV": 1.3, "least_direct_gap_slope_with_log_volume_eV": -4.26, "log_moment_slope_with_log_volume": 7.13, "hydrostatic_bulk_modulus_GPa": 65.4}, "structure": {"cell": {"a": 3.25, "c": 15.154}, "sites": [["Ag", "1a", 0, 0, 0], ["Au", "1b", 0, 0, 0.5], ["V", "2d", "1/3", "2/3", 0.2524], ["S", "2c", 0, 0, 0.1581], ["S", "2c", 0, 0, 0.3465]], "relaxed_in": "r²SCAN", "starting_structure": "a calculated one from the Open Quantum Materials Database"}, "ground_state": {"method": "r²SCAN", "program": "dft", "energy_above_hull_meV_per_atom": 4, "band_gap_eV": 0.09, "band_gap_with_spin_orbit_eV": 0.09, "magnetic_order": "antiferromagnetic"}, "notes_on_the_results": {"notes": ["With 1% less and more volume (steps of 0.01 in ln V), and the shape and atoms relaxed, in the same magnetic order, the pressure changes by +0.67 and −0.63 GPa, which is a bulk modulus of 65.4 GPa. Each 1% of volume changes a by 0.48% and c by 0.05%.", "The r²SCAN gap changes by −12 meV when squeezed and by +13 meV when stretched, so dE/d ln V is 1.30 eV and dE/dP is −19.8 meV per GPa.", "The least direct gap changes by +45 meV when squeezed and by −40 meV when stretched, so its dE/d ln V is −4.26 eV and its dE/dP is 65.1 meV per GPa.", "The integral of the spin density's size, which is 0.29 μB per atom, changes by −7.32% when squeezed and by +6.95% when stretched, so d ln m/d ln V is 7.13.", "The remaining notes are on the crystal's structure and ground state.", "In its magnetic order, a distortion strains the crystal by up to 0.5% and shifts atoms by up to 0.04 Å, which is averaged out in the structure that is given.", "Calculated moments can open a gap as narrow as this crystal's in one that is really a metal, as r²SCAN's do in TaSe₂, though a real gap may also be wider."]}, "run_times": {"this_property": ["r²SCAN relaxation in a fixed cell, 7 runs (16 atoms, 140 k-points, spin-polarised): from 9 s (1 step) to 40 s (4 steps) on 16 vCPUs (AMD EPYC), summing to 3.0 min.", "r²SCAN single point with band energies, 3 runs (16 atoms, 140 k-points, spin-polarised): from 25 s (bands at 161 k-points) to 28 s (bands at 142 k-points) on 16 vCPUs (AMD EPYC), summing to 81 s.", "Together these used 70 vCPU-minutes."]}}